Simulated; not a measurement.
{"formula": "GdPdAuSi2", "space_group": "I-4m2", "property": "magnetic ground state among collinear orders", "method": {"name": "r²SCAN", "program": "dft", "known_error": "On compounds whose moments are Gd's in our tests, it told rightly whether a magnet has a net moment or is an antiferromagnet in 74 of 88, and gave a net moment to 14 of the 68 antiferromagnets. Its competing phases and elements may have used any of our builds. Put on one zero, their energies agreed within 0.13 meV per atom in nine of ten, but about one magnetic run in fifty ended in another state."}, "notes": ["The moments are spins alone, and a site's is that within a sphere whose radius is about 0.4 of its atom's shortest bond.", "The values with spin–orbit coupling rest on a further run, with no atom moved and the spins started along c. All the others leave it out.", "r²SCAN can choose the wrong magnetic order in a metal."], "caution": "Some of these results are doubtful; see the notes after them.", "structure": {"cell": {"a": 4.19, "c": 10.129}, "sites": [["Gd", "2a", 0, 0, 0], ["Pd", "2c", 0, 0.5, 0.25], ["Au", "2d", 0, 0.5, 0.75], ["Si", "4e", 0, 0, 0.386]], "relaxed_in": "r²SCAN", "starting_structure": "a calculated one from the Open Quantum Materials Database"}, "values": {"magnetic_order": "antiferromagnetic", "kind_of_order_is_decided_in_this_method": true, "net_moment_μB_per_formula_unit": 0.0, "site_moments_μB": {"Gd": [7.11, -7.11]}, "with_spin_orbit": {"sizes_of_spin_moments_μB": {"Gd": 7.08}}, "without_it_on_the_same_k_points": {"sizes_of_spin_moments_μB": {"Gd": 7.11}}, "list_of_orders": [{"order": "the ground state's order (spins opposed in half of the Gd–Gd pairs at 4.19 Å and half at 5.87 Å)", "energy_meV_per_magnetic_atom": -10.6}, {"order": "spins opposed in none of the Gd–Gd pairs at 4.19 Å and all at 5.87 Å", "energy_meV_per_magnetic_atom": -8.4}, {"order": "spins opposed in all of the Gd–Gd pairs at 4.19 Å and half at 5.87 Å", "energy_meV_per_magnetic_atom": -3.6}, {"order": "parallel spins", "energy_meV_per_magnetic_atom": 0}]}, "ground_state": {"method": "r²SCAN", "program": "dft", "energy_above_hull_meV_per_atom": 0}, "notes_on_the_results": {"notes": ["By their coarse meshes of k-points, the list's energies can be several meV off.", "Spins are opposed in half of the Gd–Gd pairs at 4.19 Å and in half at 5.87 Å. The spins form alternating (101) layers, 3.9 Å apart.", "This is the lowest state found from four collinear starts. The list's distances and energies, per Gd, are from rougher runs with fewer k-points, on the structure relaxed from parallel spins. With the full k-points, and relaxed only where that promised a gain, this state lies 12.0 meV per Gd below parallel spins. Relaxing this order promised next to no gain, so its structure is the one to which the parallel start relaxed."]}}